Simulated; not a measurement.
{"formula": "Cr3Ni12Zn", "space_group": "P4/mmm", "property": "plasma frequency and Fermi velocity", "method": {"name": "r²SCAN", "program": "The DFT code and BoltzTraP2 26.3.1", "known_error": "In our tests on 28 metals, its plasma frequencies missed the measured ones by 13% in the median and were mostly too high, most of all in the magnets Fe and FeSn, at 1.7 and 2.6 times the measured."}, "notes": ["BoltzTraP2 interpolated the bands from 308 irreducible k-points. The sums over the Fermi surface are at 300 K, without spin–orbit coupling. The plasma frequency is Drude's, unscreened. All electrons are taken to have one mean free path λ, which isn't calculated. Correlations that make electrons heavier are left out.", "These are the figures of the magnetic order that is given, and can change much with that order.", "The remaining notes are on the crystal's structure and ground state.", "r²SCAN puts the magnetic metals Cr, Fe and Co too low in energy beside many of their compounds, so one that has been made can seem unstable, most of all where that element is among its competing phases.", "r²SCAN can give a metal moments that are too large, or that the real one lacks, and can choose the wrong order."], "structure": {"cell": {"a": 3.526, "c": 14.116}, "sites": [["Cr", "1a", 0, 0, 0], ["Cr", "2g", 0, 0, 0.2504], ["Ni", "1c", 0.5, 0.5, 0], ["Ni", "1d", 0.5, 0.5, 0.5], ["Ni", "2h", 0.5, 0.5, 0.2506], ["Ni", "4i", 0, 0.5, 0.1257], ["Ni", "4i", 0, 0.5, 0.3746], ["Zn", "1b", 0, 0, 0.5]], "relaxed_in": "r²SCAN", "starting_structure": "a calculated one from the Alexandria database"}, "values": {"plasma_frequency_eV": 2.88, "rms_fermi_velocity_1e5_m_per_s": 1.93, "resistivity_times_mean_free_path_1e-16_ohm_m2": 14.7, "lowest_plasma_frequency_eV": 1.69, "highest_plasma_frequency_eV": 3.31, "resistivity_times_mean_free_path_along_best_axis_1e-16_ohm_m2": 11.0, "resistivity_times_mean_free_path_along_worst_axis_1e-16_ohm_m2": 45.8, "spin_polarisation_of_current_percent": 9}, "ground_state": {"method": "r²SCAN", "program": "dft", "energy_above_hull_meV_per_atom": 15, "magnetic_order": "ferrimagnetic"}, "notes_on_the_results": {"notes": ["The plasma frequency is 3.31 eV in the ab plane and 1.69 along c, with a root mean square of 2.88.", "The resistivity times λ is 11.0 × 10⁻¹⁶ Ω m² in the ab plane and 45.8 along c, with a harmonic mean of 14.7.", "The mean plasma frequency is 2.12 eV for the majority spin and 1.94 eV for the minority spin, which add in squares. In these sums the two spins have 0.88 and 0.05 states per eV and atom, with root-mean-square velocities of 1.47 and 5.39 × 10⁵ m/s. With one relaxation time, the current's spin polarisation is 9%, in favour of the majority spin."]}, "run_times": {"this_property": ["r²SCAN single point with band energies, 8 runs (16 atoms, 1,568 k-points, spin-polarised): from 1.7 min (bands at 57 k-points) to 6.5 min (bands at 160 k-points) on 4 vCPUs, summing to 33 min.", "BoltzTraP2, band interpolation and Boltzmann transport, 3 runs (16 atoms, 37 bands): from 10 s (308 irreducible k-points) to 12 s (128 irreducible k-points) on 4 vCPUs (Intel Xeon), summing to 33 s.", "Together these used 2.2 vCPU-hours."]}}